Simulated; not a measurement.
{"formula": "CaAsO2I", "space_group": "P2_1/m", "property": "effective masses", "method": {"name": "r²SCAN without spin–orbit coupling or phonons, as the bare bands' conductivity masses, averaged over each edge's carriers at 300 K", "program": "The DFT code and BoltzTraP2 26.3.1", "known_error": "In our tests against HSE06 with spin–orbit coupling, r²SCAN's mean masses were 8% off for the electrons of 12 semiconductors and 13% off for the holes of nine, which were mostly too light."}, "notes": ["A carrier's mass is the harmonic mean over directions.", "The distance to the next band is the least at one k-point, among the states within 0.1 eV of the edge.", "Spin–orbit coupling on its heavy atoms can change the masses markedly.", "Coordinates of k are in the reciprocal axes of the conventional cell.", "The remaining notes are on the crystal's structure and ground state.", "The gap in r²SCAN is typically 20 to 30% too narrow, by our tests.", "With spin–orbit coupling a gap in r²SCAN is usually too narrow, so it needn't be nearer the real one than the gap without."], "caution": "Some of these results are doubtful; see the notes after them.", "values": {"electron_mass_mₑ": 0.83, "electron_masses_by_direction_mₑ": {"along b": 0.39, "at 19° from c": 1.1, "at 19° from the normal to the bc plane": 8.1}, "electron_density_of_states_mass_mₑ": 3.3, "effective_density_of_conduction_states_at_300_K_per_cm3": 1.5e+20, "conduction_bottom_at": "near k = (0.24, 0.36, 0.09)", "distance_to_the_next_conduction_band_eV": 0.74, "hole_mass_mₑ": 1.7, "hole_masses_by_direction_mₑ": {"along b": 0.93, "at 8° from a": 1.8, "at 8° from the normal to the ab plane": 8.8}, "hole_density_of_states_mass_mₑ": 4.0, "effective_density_of_valence_states_at_300_K_per_cm3": 2e+20, "valence_top_at": "Γ", "distance_to_the_next_valence_band_eV": 0.0}, "structure": {"cell": {"a": 7.123, "b": 4.112, "c": 7.24, "beta": 104.13}, "sites": [["Ca", "2e", 0.0766, 0.25, 0.3268], ["As", "2e", 0.5927, 0.25, 0.38], ["O", "2e", 0.4251, 0.25, 0.5401], ["O", "2e", 0.8341, 0.25, 0.5214], ["I", "2e", 0.2225, 0.25, 0.938]], "relaxed_in": "r²SCAN", "starting_structure": "a calculated one from the Alexandria database"}, "ground_state": {"method": "r²SCAN", "program": "dft", "energy_above_hull_meV_per_atom": 37, "magnetic_order": "none"}, "notes_on_the_results": {"notes": ["With spin–orbit coupling the valence top is at a point near k = (0, 0, 0.17), so the holes' masses may differ from these."]}, "run_times": {"this_property": ["r²SCAN single point with band energies, 2 runs (10 atoms, 50 k-points): 10 s (bands at 2 k-points) and 20 s (bands at 77 k-points) on 4 vCPUs (Intel Xeon).", "r²SCAN single point with band energies, 4 runs (10 atoms, 50 k-points): from 11 s (bands at 254 k-points) to 39 s (bands at 320 k-points) on 16 vCPUs, summing to 76 s.", "BoltzTraP2, band interpolation and Boltzmann transport (10 atoms, 6 bands, 577 irreducible k-points): 7 s on 4 vCPUs (AMD EPYC).", "Together these used 23 vCPU-minutes."]}}